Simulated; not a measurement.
{"formula": "KHS4", "space_group": "P-1", "property": "orbital make-up of the electronic states", "method": {"name": "r²SCAN+rVV10, with Löwdin's projections of the states", "program": "our DFT code", "known_error": "In our tests on 61 crystals, our DFT code and VASP agreed within 0.05 eV on a centre and 1 point on a share nine times in ten, but another choice of orbitals often changes a share by 10 to 60% of itself, and typically moves a centre by 0.1 eV, or by 0.3 for an early metal's d and 0.7 for a metal's p."}, "notes": ["Our DFT code projects the states on free atoms' orbitals, made orthogonal by Löwdin's method, and our own script averages over energy, so counts and shares are approximate.", "A shell's centre is the mean energy of the middle 80% of its filled states, over all its element's atoms, and its marks are the means around their 10% and 90% points. Its count includes its share of the bonds, so a formally empty shell has one too.", "Energies are from the valence-band top, and states are counted down to −12 eV, or −17 for K 3p and S 3p. A shell may have gaps between its marks, so its centre is a mean and needn't be a level. Weight in a distant band can pull a mark far out, and the centre too.", "The shares of the highest filled and the lowest empty state are means over any states that are degenerate with them. Those within 0.3 eV can differ, since a flatter band nearby can outweigh that state.", "The rest of the states lies in shells that aren't named, such as most elements' outer s, or in no orbital, as between the atoms. Most metals' empty p shells aren't projected on, so their neighbours' counts and shares take in part of that weight.", "The remaining notes are on the crystal's structure and ground state.", "The gap in r²SCAN+rVV10 is typically 20 to 30% too narrow, by our tests."], "values": {"filled_shells": {"K 3p": {"electrons_per_atom": 6.0, "centre_eV": -13.3, "lower_mark_eV": -13.4, "upper_mark_eV": -13.1}, "H 1s": {"electrons_per_atom": 0.5, "centre_eV": -6.08, "lower_mark_eV": -6.5, "upper_mark_eV": -4.0}, "S 3p": {"electrons_per_atom": 4.3, "centre_eV": -3.44, "lower_mark_eV": -7.9, "upper_mark_eV": -0.5}}, "shares_within_0.3_eV_of_the_valence_band_top_percent": {"S 3p": 96, "the rest": 4}, "shares_within_0.3_eV_of_the_conduction_band_bottom_percent": {"S 3p": 78, "the rest": 21}, "shares_of_the_highest_filled_state_percent": {"S 3p": 97, "the rest": 3}, "shares_of_the_lowest_empty_state_percent": {"S 3p": 76, "the rest": 23}}, "structure": {"cell": {"a": 5.861, "b": 6.268, "c": 8.837, "alpha": 76.08, "beta": 83.92, "gamma": 73.67}, "sites": [["K", "2i", 0.0418, 0.1757, 0.1704], ["H", "2i", 0.2283, 0.1608, 0.5775], ["S", "2i", 0.0492, 0.3152, 0.7881], ["S", "2i", 0.3088, 0.602, 0.2516], ["S", "2i", 0.3254, 0.9875, 0.5007], ["S", "2i", 0.4865, 0.3879, 0.115]], "relaxed_in": "r²SCAN+rVV10", "starting_structure": "a calculated one from the Alexandria database"}, "ground_state": {"method": "r²SCAN+rVV10", "program": "our DFT code", "energy_above_hull_meV_per_atom": 82, "magnetic_order": "none"}, "notes_on_the_results": {"notes": ["The highest energy at which K 3p holds most of the states is −13.13 eV, and the next band begins 0.25 eV above that."]}, "run_times": {"this_property": ["Our DFT code, r²SCAN+rVV10 single point with density of states (12 atoms, 75 k-points, 700-point k-mesh for the density of states): 41 s on 16 vCPUs (Intel Xeon)."]}}